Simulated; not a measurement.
{"step": "N(CH3)2* → CH3NCH2* + H*", "face": "ZrSi₂(021)", "about": "Part of a network of reactions for the thermal atomic layer deposition of ZrSi2 on itself. The slab was cut from the crystal at rev-vdW-DF2's lattice (a = 3.698, b = 14.789, c = 3.674 Å), and is 8.9 Å thick, with its lowest 56% of atoms held and Si outermost. In rev-vdW-DF2 it had the lowest surface energy, by only 2.8%, of 36 endings of 9 low-index faces that aren't polar, each in its smallest cell, at chemical potentials midway between those of the film's equilibria with its two neighbouring solids. In rev-vdW-DF2's tests of this slab with Cl, CO and an adatom, a finer k-mesh than the energies' moved an energy of adsorption by up to 0.02 eV (1.3%), a wider cell (where the site was the same) by 0.03 eV (2.3%), and more held layers by 0.10 eV (7.1%), where the percentages are of those energies' mean size. By rev-vdW-DF2's static energies this ending would take up more Si even at the film's Si-poor limit, so a lone fragment here binds to a face that would probably be partly covered.", "method": "Plane-wave PAW DFT in our DFT code. rev-vdW-DF2 made the structures and vibrations, from starts that learned potentials proposed, and r²SCAN+rVV10, optB88-vdW and RPBE are single points on those structures. optB88-vdW is close kin to rev-vdW-DF2, so their agreement shows little, and RPBE has no dispersion, so it binds large fragments too weakly. A star marks what is adsorbed. Each fragment is alone in its cell on a clean face, where a film that grows is crowded and rough. Energies are electronic, with no zero-point energy unless they say so. The slab is Zr18Si36, with its lowest 30 atoms held, in a cell of 0.92 nm² by 25 Å, with a dipole correction. Its k-mesh is 2×2 shifted for structures and 3×3 for energies, which are extrapolated from a Gaussian smearing of 0.2 eV. Each energy had a search for lower electronic states. rev-vdW-DF2's also tested for a magnet, and the other methods have spin only where it found one. Wavenumbers are with the slab held still, so by the reduced mass the stretch of a bond to one of its atoms is too low, by up to about half where that atom is much the lighter. Reactants and products are each at their lowest found, and apart, from runs that aren't among those timed here. Atoms count as bonded within 1.22 times the sum of their covalent radii plus 0.1 Å, and hollows of different stacking aren't told apart.", "search": "The learned potential PET-MAD began 18 scans and 40 guesses with the bonds half made, and refined the lowest, which it also tried at 24 other places. Another learned potential climbed from 32 copies of the lowest tops. DFT tried 2 of the lowest paths, and a lower one may exist. Moves between sites and conformers are taken to be faster than the step. One calculator jumped between all these structures, which is the likely cause of any warning on its trajectory's energy.", "known_errors": ["Against 15 barriers of small molecules on Ru, Rh, Ir and NiAl, derived from measurements (three are those of functionals that match molecular beams, one of them RPBE), the mean absolute error was 0.41 eV (46% of the mean size) in rev-vdW-DF2, 0.50 (55%) in r²SCAN+rVV10, 0.35 (39%) in optB88-vdW and 0.16 (18%) in RPBE. On average rev-vdW-DF2 put the 7 from the gas 0.56 eV (77%) too low, the 5 splittings on the surface 0.29 eV (31%) too low and the 3 recombinations 0.28 eV (22%) too high. In rev-vdW-DF2, 29 differences between them of over 0.2 eV (0.87 on average) were 58% off, and 86% had the right sign. So rev-vdW-DF2 missed our pass mark (0.2 eV and 25%, with differences under 50% off and 85% right in sign). RPBE met it. Trends between faces are barely tested. No measured case had a halogen, a precursor or a large ligand, or was on Mo or a silicide.", "A random 162 steps were searched again on PET-MAD alone, about three times as hard and from another seed. In rev-vdW-DF2 its top was over 0.1 eV lower (about 14% of a typical barrier) in 24, and that much higher in 11. Only 10 of the lower ones were converged saddles that lead to the products, and those were at most 0.5 eV lower.", "As a test of the program alone, VASP made r²SCAN+rVV10 single points on the same structures for 1099 steps of smaller fragments without spin. Its barriers differed from our DFT code's by a mean 0.004 eV (0.6% of their mean size), and by at most 0.03."], "outcome": "The top is a saddle that was converged on DFT's forces, with a negative curvature along its mode. DFT relaxations from its two sides gave the structures before and after it. Those could stop at 0.05 eV/Å, so either may be a shelf and no true minimum.", "top_above_the_reactants_eV": {"rev-vdW-DF2": 1.29, "r²SCAN+rVV10": 1.4, "optB88-vdW": 1.35, "RPBE": 1.42, "range": "0.13 eV, 10% of their mean size (0.11 eV without RPBE)"}, "reaction_energy_eV": {"rev-vdW-DF2": 0.3, "r²SCAN+rVV10": 0.22, "optB88-vdW": 0.32, "RPBE": 0.37, "range": "0.15 eV, 50% of their mean size (0.10 eV without RPBE)", "signs": "agree"}, "rates": {"about": "By transition-state theory, at kT/h over the highest in free energy of the top and the two sides, with no tunnelling, diffusion or count of equivalent paths. Where two fragments meet, a constant is per site, and is to be multiplied by both coverages. The adsorbate's atoms vibrate harmonically on a rigid slab, with imaginary modes and those under 50 cm⁻¹ raised to that, which understates the entropy of what is loosely bound.", "°C": [200, 300, 400], "forward": {"rev-vdW-DF2_zero_point_change_to_the_top_eV": -0.2, "rev-vdW-DF2_prefactor_over_the_top_at_300_°C_per_s": "5.9e+12", "log10_rate_constant_per_s": {"rev-vdW-DF2": [1.1, 3.2, 4.7], "r²SCAN+rVV10": [0.0, 2.3, 3.9], "optB88-vdW": [0.4, 2.6, 4.2], "RPBE": [-0.3, 2.0, 3.7], "range": [1.4, 1.2, 1.0], "range_without_RPBE": [1.1, 0.9, 0.8]}}, "backward": {"rev-vdW-DF2_zero_point_change_to_the_top_eV": -0.07, "rev-vdW-DF2_prefactor_over_the_top_at_300_°C_per_s": "1.4e+13", "log10_rate_constant_per_s": {"rev-vdW-DF2": [3.2, 5.0, 6.3], "r²SCAN+rVV10": [1.3, 3.4, 4.9], "optB88-vdW": [2.8, 4.6, 6.0], "RPBE": [2.5, 4.4, 5.8], "range": [1.9, 1.6, 1.4], "range_without_RPBE": [1.9, 1.6, 1.4]}}}, "in_rev-vdW-DF2": {"apart": {"N(CH3)2*": "N to 1 Si and 1 Zr", "CH3NCH2*": "C to 1 Si; N to 1 Si and 1 Zr", "H*": "H to 1 Si and 1 Zr"}, "along_the_path": {"before": {"eV_against_the_top_on_the_structures_mesh": -1.26, "parting_C6–H7_Å": 1.1, "bonded": "N to 1 Si and 1 Zr"}, "top": {"eV_against_the_top_on_the_structures_mesh": 0.0, "parting_C6–H7_Å": 1.78, "bonded": "N to 1 Si and 1 Zr; C to 1 Zr; H to 1 Si and 1 Zr"}, "after": {"eV_against_the_top_on_the_structures_mesh": -0.3, "parting_C6–H7_Å": 2.54, "bonded": "N to 1 Si and 1 Zr; C to 1 Zr; H to 1 Si and 1 Zr"}}, "at_the_top": {"bonds_to_the_slab_Å": {"N5–Si(s)": [1.82], "N5–Zr(s)": [2.39], "C6–Zr(s)": [2.45], "H7–Si(s)": [1.66], "H7–Zr(s)": [2.16]}, "own_bonds_Å": {"C1–H2": 1.1, "C1–H3": 1.1, "C1–H4": 1.1, "C1–N5": 1.47, "N5–C6": 1.41, "C6–H8": 1.1, "C6–H9": 1.1}, "bader_charge_e": -1.36, "bader_charges_e": {"C1": 0.3, "H2": 0.02, "H3": 0.02, "H4": 0.03, "N5": -1.45, "C6": 0.12, "H7": -0.48, "H8": 0.04, "H9": 0.03}, "work_function_eV": {"clean": 4.95, "with_it": 4.2}, "d_band_centre_of_the_bonded_atoms_when_clean_eV": 1.3, "largest_move_of_a_slab_atom_Å": 0.27, "wavenumbers_cm-1": "297i 129 152 180 255 276 297 410 526 601 810 890 956 1068 1091 1192 1205 1252 1386 1417 1425 1426 2886 2913 2988 3003 3025", "structure_Å": "C1 0.00 0.00 1.87; H2 -0.95 0.38 2.29; H3 0.76 -0.06 2.67; H4 -0.18 -1.00 1.45; N5 0.47 0.92 0.82; C6 0.50 2.28 1.17; H7 -0.26 3.67 0.34; H8 1.47 2.79 1.10; H9 -0.06 2.51 2.09; Zr(s) -0.78 1.99 -0.91; Si(s) 1.51 0.41 -0.59; Si(s) -1.49 4.73 0.02"}}, "run_times": ["a search for a fragment's poses with the learned potential PET-MAD (63 atoms): 356 s on 16 vCPUs (AMD EPYC).", "a search for a step's saddles with the learned potential PET-MAD (63 atoms): 761 s on 16 vCPUs (AMD EPYC).", "rev-vdW-DF2 search for a saddle and its ends in our DFT code, with the learned potential PET-MAD choosing the steps (63 atoms): 343 s on 16 vCPUs (AMD EPYC).", "rev-vdW-DF2 relaxation of a slab in our DFT code (54 atoms): 18 s on 16 vCPUs (AMD EPYC).", "rev-vdW-DF2 single point on a slab in our DFT code, with a search for lower electronic states, 3 runs (54 to 63 atoms): 11 to 122 s each on 16 vCPUs (AMD EPYC).", "r²SCAN+rVV10 single point on a slab in our DFT code, with a search for lower electronic states, 2 runs (54 to 63 atoms): 105 to 165 s each on 16 vCPUs (Intel Xeon).", "optB88-vdW single point on a slab in our DFT code, with a search for lower electronic states, 2 runs (54 to 63 atoms): 40 to 50 s each on 16 vCPUs (Intel Xeon).", "RPBE single point on a slab in our DFT code, with a search for lower electronic states, 2 runs (54 to 63 atoms): 16 to 32 s each on 16 vCPUs (AMD EPYC).", "searches for saddles and their ends with a learned potential, and not DFT (63 atoms): 8 s on one shared H100.", "rev-vdW-DF2 force constants of an adsorbate by finite differences in our DFT code, 2 runs (63 atoms): 289 to 315 s each on 16 vCPUs (Intel Xeon)."]}